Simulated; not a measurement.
{"formula": "CsTcH2Br8", "space_group": "P-1", "property": "electric field gradients and quadrupole couplings", "method": {"name": "r²SCAN+rVV10", "program": "dft", "known_error": "In our tests on 74 crystals, none a known magnet or with a U, 83 quadrupole couplings lay typically 10% from the measured ones, but small ones can be far off, and in four salts with nearly degenerate d orbitals Fe's Mössbauer splittings were mostly 1.6 to 3 times too large."}, "notes": ["The gradients are for atoms at rest. Vzz is the tensor's principal value of largest size. A coupling is the size of eQVzz/h, for the isotope's tabulated quadrupole moment Q (Stone, IAEA, INDC(NDS)-0833, 2021). A site's number counts its element's sites in the structure's order.", "The gradients are those of the magnetic state, whose order, uneven filling of the orbitals or slight distortion can give a site a gradient or an asymmetry that the structure's symmetry forbids. Where it makes a site's atoms differ, the largest is given. An NQR line leaves out the hyperfine field of that order, which would split it.", "Our tests had no ²H.", "The remaining notes are on the crystal's structure and ground state.", "Without a U, the gap in r²SCAN+rVV10 of a compound with moments on an open d shell can be several times too narrow.", "r²SCAN+rVV10 can choose the wrong magnetic order, or give one to a crystal that really has none."], "structure": {"cell": {"a": 6.408, "b": 6.605, "c": 9.385, "alpha": 82.4, "beta": 74.78, "gamma": 61.39}, "sites": [["Cs", "1a", 0, 0, 0], ["Tc", "1f", 0.5, 0, 0.5], ["H", "2i", 0.3933, 0.3263, 0.1489], ["Br", "2i", 0.1616, 0.3008, 0.6745], ["Br", "2i", 0.1977, 1.0017, 0.3772], ["Br", "2i", 0.33, 0.333, 0.0064], ["Br", "2i", 0.4646, 0.682, 0.6688]], "relaxed_in": "r²SCAN+rVV10", "starting_structure": "a calculated one from the Alexandria database"}, "values": {"sites": {"Cs": {"Vzz_1e21_V_per_m2": -3.59, "asymmetry": 0.75, "isotope": "133Cs", "quadrupole_coupling_size_MHz": 0.298, "highest_NQR_line_MHz": 0.06}, "Tc": {"Vzz_1e21_V_per_m2": -5.98, "asymmetry": 0.62, "isotope": "99Tc", "quadrupole_coupling_size_MHz": 18.7, "highest_NQR_line_MHz": 3.01}, "H": {"Vzz_1e21_V_per_m2": 1.26, "asymmetry": 0.0, "isotope": "2H", "quadrupole_coupling_size_MHz": 0.087, "highest_NQR_line_MHz": 0.065}, "Br1": {"Vzz_1e21_V_per_m2": 33.3, "asymmetry": 0.09, "Vzz_axis": "towards a neighbouring Tc", "isotope": "79Br", "quadrupole_coupling_size_MHz": 248, "highest_NQR_line_MHz": 124}, "Br2": {"Vzz_1e21_V_per_m2": -43.3, "asymmetry": 0.56, "Vzz_axis": "at 90° to its shortest bond (to Tc)", "isotope": "79Br", "quadrupole_coupling_size_MHz": 324, "highest_NQR_line_MHz": 170}, "Br3": {"Vzz_1e21_V_per_m2": 54.1, "asymmetry": 0.01, "Vzz_axis": "towards a neighbouring H", "isotope": "79Br", "quadrupole_coupling_size_MHz": 403, "highest_NQR_line_MHz": 202}, "Br4": {"Vzz_1e21_V_per_m2": 31.2, "asymmetry": 0.53, "Vzz_axis": "at 70° to the line to its nearest atom, an H", "isotope": "79Br", "quadrupole_coupling_size_MHz": 233, "highest_NQR_line_MHz": 122}}}, "ground_state": {"method": "r²SCAN+rVV10", "program": "dft", "energy_above_hull_meV_per_atom": 58, "magnetic_order": "antiferromagnetic"}, "notes_on_the_results": {"notes": ["By Löwdin's projections, Br1's p orbital along the axis of Vzz holds 1.59 electrons, and the two across it 1.87 each on average; Br2's p orbital along the axis of Vzz holds 1.94 electrons, and the two across it 1.58 each on average; Br3's p orbital along the axis of Vzz holds 1.37 electrons, and the two across it 1.92 each on average. These counts move charge from anions to cations, so they compare only between sites with like neighbours, and to about 0.03 electron. In our tests such counts followed large changes of a gradient, but not always those of about 10%."]}, "run_times": {"this_property": ["r²SCAN+rVV10 single point with electric field gradients (24 atoms, 144 k-points, spin-polarised): 4.1 min on 16 vCPUs (Intel Xeon).", "r²SCAN+rVV10 single point (24 atoms, 144 k-points, spin-polarised): 1.9 min on 16 vCPUs (AMD EPYC).", "Together these used 95 vCPU-minutes."]}}